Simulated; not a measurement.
{"formula": "Cs2Cu2USe4", "space_group": "C2/m", "property": "magnetic ordering temperature, exchange couplings and magnons", "method": {"name": "r²SCAN+rVV10 fit to collinear orders' energies, with a classical Monte Carlo", "program": "The DFT code and UppASD 6.0.2", "known_error": "Our tests had too few crystals with such spins to give its error."}, "notes": ["The couplings are from the energies of collinear orders, with the relaxed crystal held. 14 runs were made, in cells of up to 36 atoms. The k-meshes have 24 to 48 points.", "The Curie–Weiss temperature is much rougher than an ordering temperature, and can have the wrong sign where couplings compete.", "With the same couplings, quantum spins S would have mean-field and Curie–Weiss temperatures (S + 1)/S times as large as these classical ones.", "The remaining notes are on the crystal's structure and ground state.", "A partly filled 5f shell has several states in r²SCAN, and a calculation can end in one that is up to 0.1 eV per atom above the lowest, with another gap and another ranking of the magnetic orders.", "The ground state's moments on uranium are the spins alone, without the orbital moments that spin–orbit coupling brings. The real moments on uranium, and their order, may be quite different, or they may vanish.", "r²SCAN puts the filled 5f levels of uranium too high and the empty ones too low, so the real gap may be much wider than r²SCAN's.", "r²SCAN+rVV10 can choose the wrong magnetic order, or give one to a crystal that really has none."], "caution": "Some of these results are doubtful; see the notes after them.", "structure": {"cell": {"a": 15.009, "b": 4.15, "c": 8.351, "beta": 108.12}, "sites": [["Cs", "4i", 0.1394, 0, 0.5602], ["Cu", "4i", 0.3216, 0, 0.0168], ["U", "2a", 0, 0, 0], ["Se", "4i", 0.1957, 0, 0.1551], ["Se", "4i", 0.4781, 0, 0.2234]], "relaxed_in": "r²SCAN+rVV10", "starting_structure": "a calculated one, made by putting other elements into a structure from the Materials Project or the Crystallography Open Database and relaxing it with the learned potential PET-OMat"}, "values": {"neel_temperature_K": null}, "ground_state": {"method": "r²SCAN+rVV10", "program": "dft", "energy_above_hull_meV_per_atom": 0, "magnetic_order": "antiferromagnetic"}, "notes_on_the_results": {"notes": ["The fit is too poor for any of the figures below to be given as a value. Such a misfit comes from couplings of more than two spins, from orbitals that are filled differently in different orders, or from longer couplings than could be fitted.", "They are fitted to E = −Σ J e·e over pairs of unit vectors, so a positive J favours parallel spins. There are 4 couplings, out to 8.4 Å, which take in those of longer bonds. Of the couplings, 3 are too small to tell from none, and taken as none. The fit misses the energies by 2.5 meV per spin, where those energies span 17 meV per spin. The spins are U 2.0 μB, by the orders' net moments. Spin–orbit coupling is left out, and the functional describes the f moments of U badly, so what follows may be far from the truth.", "The chief couplings in meV, each with the first atom's number of such neighbours: U–U +6.85 (2 at 4.15 Å).", "All of one atom's couplings add up to: U +13.7 meV.", "In the model this order is stable against every small turn, so no spiral, canting or other order lies lower.", "In a classical Monte Carlo (UppASD) it orders at 1.1 K, against 53 K in mean field. Its couplings of over a twentieth of the strongest join the spins only into chains. The Monte Carlo's figure then rests on what little holds the order together, and on the shape of the sample that was simulated, so it isn't given as a value. Whether and where the real crystal orders would also depend on quantum fluctuations and on the anisotropy, which is left out. The Curie–Weiss temperature is +53 K for these classical spins.", "Magnons, by UppASD's linear spin-wave theory without anisotropy: their band is 27 meV wide, and a softer mode lies below the long waves, so no speed is given for them."]}, "run_times": {"this_property": ["r²SCAN+rVV10 single point, 14 runs (spin-polarised): from 27 s (18 atoms, 48 k-points) to 7.4 min (36 atoms, 24 k-points) on 16 vCPUs, summing to 21 min.", "UppASD, classical Heisenberg Monte Carlo temperature scan with the model's ground state and spin waves (2 spins and 2 couplings per cell, supercells of some thousands of spins): 30 s on 16 vCPUs (AMD EPYC).", "Together these used 5.8 vCPU-hours."]}}